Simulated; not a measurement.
{"formula": "KNaS2", "space_group": "P-62m", "property": "orbital make-up of the electronic states", "method": {"name": "r²SCAN+rVV10, with Löwdin's projections of the states", "program": "our DFT code", "known_error": "In our tests on 61 crystals, our DFT code and VASP agreed within 0.05 eV on a centre and 1 point on a share nine times in ten, but another choice of orbitals often changes a share by 10 to 60% of itself, and typically moves a centre by 0.1 eV, or by 0.3 for an early metal's d and 0.7 for a metal's p."}, "notes": ["Our DFT code projects the states on free atoms' orbitals, made orthogonal by Löwdin's method, and our own script averages over energy, so counts and shares are approximate.", "A shell's centre is the mean energy of the middle 80% of its filled states, over all its element's atoms, and its marks are the means around their 10% and 90% points. Its count includes its share of the bonds, so a formally empty shell has one too.", "Energies are from the valence-band top, and states are counted down to −17 eV. A shell may have gaps between its marks, so its centre is a mean and needn't be a level. Weight in a distant band can pull a mark far out, and the centre too.", "The shares of the highest filled and the lowest empty state are means over any states that are degenerate with them. Those within 0.3 eV can differ, since a flatter band nearby can outweigh that state.", "The rest of the states lies in shells that aren't named, such as most elements' outer s, or in no orbital, as between the atoms. Most metals' empty p shells aren't projected on, so their neighbours' counts and shares take in part of that weight.", "The remaining notes are on the crystal's structure and ground state.", "The gap in r²SCAN+rVV10 is typically 20 to 30% too narrow, by our tests."], "values": {"filled_shells": {"K 3p": {"electrons_per_atom": 6.0, "centre_eV": -13.24, "lower_mark_eV": -13.4, "upper_mark_eV": -13.0}, "S 3p": {"electrons_per_atom": 4.8, "centre_eV": -2.33, "lower_mark_eV": -5.1, "upper_mark_eV": -0.3}}, "shares_within_0.3_eV_of_the_valence_band_top_percent": {"S 3p": 97, "the rest": 3}, "shares_within_0.3_eV_of_the_conduction_band_bottom_percent": {"S 3p": 68, "the rest": 32}, "shares_of_the_highest_filled_state_percent": {"S 3p": 98, "the rest": 2}, "shares_of_the_lowest_empty_state_percent": {"S 3p": 62, "the rest": 38}}, "structure": {"cell": {"a": 7.945, "c": 5.728}, "sites": [["K", "3f", 0.3632, 0, 0], ["Na", "3g", 0.6886, 0, 0.5], ["S", "2e", 0, 0, 0.188], ["S", "4h", "1/3", "2/3", 0.3149]], "relaxed_in": "r²SCAN+rVV10", "starting_structure": "a calculated one from the Open Quantum Materials Database"}, "ground_state": {"method": "r²SCAN+rVV10", "program": "our DFT code", "energy_above_hull_meV_per_atom": 46, "magnetic_order": "none"}, "notes_on_the_results": {"notes": ["The highest energy at which K 3p holds most of the states is −12.90 eV, and the next band begins 2.20 eV above that."]}, "run_times": {"this_property": ["Our DFT code, r²SCAN+rVV10 single point with density of states (12 atoms, 80 k-points, 640-point k-mesh for the density of states): 14 s on 16 vCPUs (AMD EPYC)."]}}